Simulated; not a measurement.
{"formula": "Ti3Al", "space_group": "Pm-3n", "property": "plasma frequency and Fermi velocity", "method": {"name": "r²SCAN", "program": "The DFT code and BoltzTraP2 26.3.1", "known_error": "In our tests on 28 metals, its plasma frequencies missed the measured ones by 13% in the median and were mostly too high, most of all in the magnets Fe and FeSn, at 1.7 and 2.6 times the measured."}, "notes": ["BoltzTraP2 interpolated the bands from 210 irreducible k-points. The sums over the Fermi surface are at 300 K, without spin–orbit coupling, averaged over magnetic domains. The plasma frequency is Drude's, unscreened. All electrons are taken to have one mean free path λ, which isn't calculated. Correlations that make electrons heavier are left out.", "These are the figures of the magnetic order that is given, and can change much with that order.", "The remaining notes are on the crystal's structure and ground state.", "r²SCAN can give a metal moments that are too large, or that the real one lacks, and can choose the wrong order."], "caution": "The crystal's structure or ground state is in some doubt; see the notes after the results.", "values": {"plasma_frequency_eV": 2.42, "rms_fermi_velocity_1e5_m_per_s": 2.12, "resistivity_times_mean_free_path_1e-16_ohm_m2": 18.7, "spin_polarisation_of_current_percent": 32}, "structure": {"cell": {"a": 5.123}, "sites": [["Ti", "6c", 0.25, 0, 0.5], ["Al", "2a", 0, 0, 0]], "relaxed_in": "r²SCAN", "starting_structure": "a calculated one from the Alexandria database"}, "ground_state": {"method": "r²SCAN", "program": "dft", "energy_above_hull_meV_per_atom": 66, "magnetic_order": "ferromagnetic", "kind_of_order_is_decided_in_this_method": false}, "notes_on_the_results": {"notes": ["The mean plasma frequency is 1.96 eV for the majority spin and 1.41 eV for the minority spin, which add in squares. In these sums the two spins have 0.54 and 0.30 states per eV and atom, with root-mean-square velocities of 2.14 and 2.08 × 10⁵ m/s. With one relaxation time, the current's spin polarisation is 32%, in favour of the majority spin.", "The remaining notes are on the crystal's structure and ground state.", "The crystal lies 66 meV per atom above another structure of this formula, one from the Materials Project in space group P6_3/mmc.", "The magnetic order is undecided, since the runs disagree on how the lowest states rank.", "In its magnetic order, a distortion shifts atoms by up to 0.01 Å, which is averaged out in the structure that is given."]}, "run_times": {"this_property": ["r²SCAN single point with band energies, 5 runs (16 atoms, 432 k-points, spin-polarised): from 48 s (bands at 42 k-points) to 79 s (bands at 320 k-points) on 16 vCPUs (AMD EPYC), summing to 5.7 min.", "BoltzTraP2, band interpolation and Boltzmann transport, 3 runs (16 atoms): from 5 s (36 bands, 210 irreducible k-points) to 6 s (38 bands, 90 irreducible k-points) on 4 vCPUs (AMD EPYC), summing to 17 s.", "Together these used 92 vCPU-minutes."]}}